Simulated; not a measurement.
{"formula": "Hf2Ni9Ga", "space_group": "P4/mmm", "property": "electric field gradients and quadrupole couplings", "method": {"name": "r²SCAN", "program": "our DFT code", "known_error": "In our tests on 74 crystals, none a known magnet or with a U, 83 quadrupole couplings lay typically 10% from the measured ones, but small ones can be far off, and in four salts with nearly degenerate d orbitals Fe's Mössbauer splittings were mostly 1.6 to 3 times too large."}, "notes": ["The gradients are for atoms at rest. Vzz is the tensor's principal value of largest size. A coupling is the size of eQVzz/h, for the isotope's tabulated quadrupole moment Q (Stone, IAEA, INDC(NDS)-0833, 2021). A site's number counts its element's sites in the structure's order.", "Spin–orbit coupling is left out, which can move the gradients at and beside Hf. In our tests it moved some heavy elements' by next to nothing, and Bi's in Bi₂Se₃ by over half.", "The gradient at Ni1, Ni2, Ni3 and Ni4 is less sure than the known error says. In our repeats of gradients over 0.3 × 10²¹ V/m² that passed our other checks, our DFT code's and VASP's sizes differed by over a quarter at 17 of 48 sites of Ni and 12 of 44 of Ir, against 4% of all others.", "The gradients are those of the magnetic state, whose order, uneven filling of the orbitals or slight distortion can give a site a gradient or an asymmetry that the structure's symmetry forbids. Where it makes a site's atoms differ, the largest is given. An NQR line leaves out the hyperfine field of that order, which would split it.", "The remaining notes are on the crystal's structure and ground state.", "r²SCAN can give a metal moments that are too large, or that the real one lacks, and can choose the wrong order."], "caution": "Some of these results are doubtful; see the notes after them.", "values": {"sites": {"Hf": {"Vzz_1e21_V_per_m2": 1.35, "asymmetry": 0.0, "isotope": "177Hf", "quadrupole_coupling_size_MHz": 110, "highest_NQR_line_MHz": 23.6}, "Ni1": {"Vzz_1e21_V_per_m2": -1.47, "asymmetry": 0.0, "isotope": "61Ni", "quadrupole_coupling_size_MHz": 5.75, "highest_NQR_line_MHz": 2.87}, "Ni2": {"Vzz_1e21_V_per_m2": -3.15, "asymmetry": 0.17, "isotope": "61Ni", "quadrupole_coupling_size_MHz": 12.3, "highest_NQR_line_MHz": 6.19}, "Ni3": {"Vzz_1e21_V_per_m2": -4.06, "asymmetry": 0.0, "isotope": "61Ni", "quadrupole_coupling_size_MHz": 15.9, "highest_NQR_line_MHz": 7.96}, "Ni4": {"Vzz_1e21_V_per_m2": -2.81, "asymmetry": 0.09, "isotope": "61Ni", "quadrupole_coupling_size_MHz": 11.0, "highest_NQR_line_MHz": 5.51}, "Ga": {"Vzz_1e21_V_per_m2": -0.25, "asymmetry": 0.0, "Vzz_axis": "along c", "isotope": "69Ga", "quadrupole_coupling_size_MHz": 1.04, "highest_NQR_line_MHz": 0.518}}}, "structure": {"cell": {"a": 3.661, "c": 10.805}, "sites": [["Hf", "2g", 0, 0, 0.3265], ["Ni", "1c", 0.5, 0.5, 0], ["Ni", "2e", 0, 0.5, 0.5], ["Ni", "2h", 0.5, 0.5, 0.3275], ["Ni", "4i", 0, 0.5, 0.1552], ["Ga", "1a", 0, 0, 0]], "relaxed_in": "r²SCAN", "starting_structure": "a calculated one from the Alexandria database"}, "ground_state": {"method": "r²SCAN", "program": "our DFT code", "energy_above_hull_meV_per_atom": 10, "magnetic_order": "ferromagnetic", "kind_of_order_is_decided_in_this_method": false}, "notes_on_the_results": {"notes": ["By Löwdin's projections, Ga's p orbital along the axis of Vzz holds 0.90 electrons, and the two across it 0.88 each on average. These counts move charge from anions to cations, so they compare only between sites with like neighbours, and to about 0.03 electron. In our tests an imbalance of under 0.2 electron followed the gradient poorly.", "At Hf, Ni1, Ni2, Ni3 and Ni4, a coarser mesh of k-points may change the gradient by up to a quarter, or by 0.04 × 10²¹ V/m² where it is small.", "The remaining notes are on the crystal's structure and ground state.", "The magnetic order is undecided, since the lowest states are too close to rank with confidence."]}, "run_times": {"this_property": ["Our DFT code, r²SCAN single point with electric field gradients, 2 runs (12 atoms, spin-polarised): 26 s (588 k-points) and 40 s (1,296 k-points) on 16 vCPUs (AMD EPYC).", "Our DFT code, r²SCAN single point (12 atoms, 784 k-points, spin-polarised): 38 s on 16 vCPUs (AMD EPYC).", "Together these used 28 vCPU-minutes."]}}